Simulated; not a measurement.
{"formula": "CeHg3", "space_group": "P6_3/mmc", "property": "plasma frequency and Fermi velocity", "method": {"name": "r²SCAN", "program": "The DFT code and BoltzTraP2 26.3.1", "known_error": "In our tests on 28 metals, its plasma frequencies missed the measured ones by 13% in the median and were mostly too high, most of all in the magnets Fe and FeSn, at 1.7 and 2.6 times the measured."}, "notes": ["BoltzTraP2 interpolated the bands from 3400 irreducible k-points. The sums over the Fermi surface are at 300 K, without spin–orbit coupling. The plasma frequency is Drude's, unscreened. All electrons are taken to have one mean free path λ, which isn't calculated. Correlations that make electrons heavier are left out.", "These are the figures of the magnetic order that is given, and can change much with that order.", "Where Ce's 4f states lie at the Fermi level, their correlation can make the real velocity and plasma frequency far lower.", "The remaining notes are on the crystal's structure and ground state.", "r²SCAN leaves the 4f electron of trivalent Ce at the Fermi level, which can make an insulator a metal. A partly filled 4f shell has several states in r²SCAN, and a calculation can end in one that is up to 0.1 eV per atom above the lowest.", "r²SCAN can give a metal moments that are too large, or that the real one lacks, and can choose the wrong order."], "caution": "The crystal's structure or ground state is in some doubt; see the notes after the results.", "values": {"plasma_frequency_eV": 3.55, "rms_fermi_velocity_1e5_m_per_s": 4.18, "resistivity_times_mean_free_path_1e-16_ohm_m2": 17.3, "lowest_plasma_frequency_eV": 3.32, "highest_plasma_frequency_eV": 3.67, "resistivity_times_mean_free_path_along_best_axis_1e-16_ohm_m2": 16.3, "resistivity_times_mean_free_path_along_worst_axis_1e-16_ohm_m2": 19.7}, "structure": {"cell": {"a": 6.834, "c": 5.009}, "sites": [["Ce", "2c", "1/3", "2/3", 0.25], ["Hg", "6h", 0.8388, 0.6776, 0.25]], "relaxed_in": "r²SCAN", "starting_structure": "a calculated one from the Materials Project"}, "ground_state": {"method": "r²SCAN", "program": "dft", "energy_above_hull_meV_per_atom": 0, "magnetic_order": "antiferromagnetic", "kind_of_order_is_decided_in_this_method": false}, "notes_on_the_results": {"notes": ["The plasma frequency is 3.67 eV in the ab plane and 3.32 along c, with a root mean square of 3.55. On their own k-mesh, these sums have 0.70 states per eV and atom at the Fermi level.", "The resistivity times λ is 16.3 × 10⁻¹⁶ Ω m² in the ab plane and 19.7 along c, with a harmonic mean of 17.3.", "The remaining notes are on the crystal's structure and ground state.", "Learned potentials relaxed some other structures of this formula and put them higher, and DFT didn't calculate them, so one may still be lower.", "The magnetic order is undecided, since the states that were compared may fill their orbitals differently.", "Spin–orbit coupling takes the ground state's density of states at the Fermi level from 0.68 to 2.13 per eV per atom. So large a change may come from a sharp peak, and is then unreliable."]}, "run_times": {"this_property": ["r²SCAN single point with band energies, 15 runs (16 atoms, 320 k-points, spin-polarised): from 3.0 min (bands at 32 k-points) to 12 min (bands at 320 k-points) on 16 vCPUs, summing to 1.9 h.", "BoltzTraP2, band interpolation and Boltzmann transport, 5 runs (16 atoms, 22 bands): from 4 s (32 irreducible k-points) to 16 s (1,238 irreducible k-points) on 4 vCPUs (Intel Xeon), summing to 36 s.", "BoltzTraP2, band interpolation and Boltzmann transport (16 atoms, 22 bands, 3,400 irreducible k-points): 58 s on 32 vCPUs (Intel Xeon).", "Together these used 30 vCPU-hours."]}}